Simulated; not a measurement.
{"formula": "LaInGeS4", "space_group": "P2_1", "property": "point defect", "of": {"defect": "Ge on La's site"}, "method": {"name": "r²SCAN+rVV10 supercell at one k-point, searched from several starting structures in PBEsol, corrected for its size, and set against HSE06's band edges", "program": "VASP 6.6.1, with our DFT code for the band edges and the permittivity, and pydefect 0.10.1 for the correction"}, "notes": ["Charges from +1 to −1 were calculated, in a supercell of 56 atoms whose images lie 11.3 Å apart. There, at one mean-value k-point, away from Γ, VASP relaxed twelve defect structures with PBEsol, and then, with r²SCAN+rVV10, the best at each charge that the defect held. A relaxation stops, often at its first step in the second functional, once it is predicted to gain under 4 meV more in the first or 8 meV in the second, and that gain is counted. One that runs out of steps may have up to 50 meV left. The size correction (after Kumagai and Oba) uses a static permittivity of 15.1 to 19.4 by axis.", "Only the nearest neighbours are listed, so longer bonds may be left out.", "The remaining notes are on the crystal's structure and ground state.", "The gap in r²SCAN+rVV10 is typically 20 to 30% too narrow, by our tests."], "caution": "Some of these results are doubtful; see the notes after them.", "structure": {"cell": {"a": 6.658, "b": 6.712, "c": 8.517, "beta": 107.42}, "sites": [["La", "2a", 0.2355, 0, 0.0554], ["In", "2a", 0.2801, 0.0933, 0.5676], ["Ge", "2a", 0.2111, 0.5316, 0.8064], ["S", "2a", 0.0244, 0.2744, 0.2364], ["S", "2a", 0.0147, 0.2599, 0.7778], ["S", "2a", 0.4046, 0.5675, 0.0688], ["S", "2a", 0.4103, 0.5181, 0.6423]], "relaxed_in": "r²SCAN+rVV10", "starting_structure": "a calculated one from the Open Quantum Materials Database"}, "values": {"stable_charges": null, "transition_levels": null, "formation_energy_with_fermi_level_at_valence_band_top_eV": null, "formation_energy_with_fermi_level_in_mid_gap_eV": null}, "ground_state": {"method": "r²SCAN+rVV10", "program": "our DFT code", "energy_above_hull_meV_per_atom": 126, "magnetic_order": "none"}, "notes_on_the_results": {"notes": ["The band edges are HSE06's, by our DFT code, 2.2 eV apart. Aligned by the mean electrostatic potential, HSE06's valence-band top lies 0.21 eV below r²SCAN+rVV10's, and its conduction-band bottom 0.23 eV above r²SCAN+rVV10's, whose gap is 1.73 eV with the supercell's settings. Unless it is said below, a deep level stays put while those edges move, so its depth changes by that edge's shift.", "The defect's levels aren't settled, since at a charge of +1 the whole cell rearranged. Started from the same rearrangement, the perfect supercell gains nothing that matters in PBEsol, so the rearrangement is the defect's own, and reaches too far for this cell.", "The study goes on without counting those runs of the defect, so none of the numbers below is settled. As the Fermi level rises through the gap, the defect's charge goes from +1 to 0, then −1. (+1/0) lies 0.46 eV above the valence-band top and 1.71 eV below the conduction-band bottom. (0/−1) lies 0.51 eV above the valence-band top and 1.67 eV below the conduction-band bottom: its hole traps itself on a single In (one with 5 S neighbours). That comes from the closed shell's own orbital, counted from the band edge, which avoids the self-interaction that spreads such a carrier. This level moves with that edge, so HSE06's shift is no part of its depth. In our tests a carrier that spreads this far over its neighbours came out 0.2 to 0.3 eV too deep in a cell of the usual size.", "At a charge of +1, it has 3 S at 2.45 to 2.51 Å and 2 Ge at 3.49 to 3.66 Å, where La had 7 S at 2.93 to 3.10 Å and 2 Ge at 3.52 Å (of which 4 S are now 3.35 to 3.79 Å away), and lies 0.6 Å off the site, and one In atom has moved 1.4 Å off its site. At a charge of −1, it has 5 S at 2.56 to 3.02 Å and 2 Ge at 3.34 to 3.65 Å, where La had 7 S at 2.93 to 3.10 Å and 2 Ge at 3.52 Å (of which 2 S are now 3.40 to 3.68 Å away), and lies 0.5 Å off the site. At a charge of 0 the defect has the trapped hole. 47% of its orbital is on one In, with 27% in all on three S nearby. The In's 5 bonds to S, of 2.99 to 3.20 Å, change by between −0.39 and +0.09 Å. The In moves 0.46 Å relative to those neighbours.", "Formation energy, not settled: 0.25 eV with the Fermi level in mid-gap (0.37 eV at the valence-band top and −0.83 eV at the conduction-band bottom), under the conditions of growth that favour the defect most, with chemical potentials, counted from the elements at 0 K, of 0.00 eV for Ge and −5.63 eV for La, in equilibrium with elemental Ge, solid In₂S₃ from the Materials Project, solid InGeS₃ from our own calculations and solid La₉InGe₃S₂₁ (structure by analogy). Where the energy is below zero, the defect would form until it had moved the Fermi level. These energies put the crystal 126 meV per atom above its competing phases of other formulas, so it is taken as level with them, which narrows the chemical potentials' range or fixes them.", "At a charge of 0 the defect can capture an electron from the conduction-band bottom, which frees 1.67 eV. Its luminescence isn't settled, since its levels aren't, so these numbers are only for information. The atoms then move, by 6.0 amu^½ Å in mass-weighted distance, and give 0.59 eV to phonons, so the emission peaks at 1.07 eV. Of that relaxation, 0.15 eV is the correction for the cell's size, mostly for the ions' polarisation beyond it. The motion and its forces are only those within the cell. By the forces that set off that motion, the phonons' mean energy is 24 meV, and so the Huang–Rhys factor is 25. That makes the band 0.28 eV wide at half its height in the cold, and 0.43 eV at 300 K. The two states' parabolas cross 0.49 eV up, which is the classical barrier to capture without light. Any error in HSE06's gap passes into these energies.", "At a charge of +1 at least one starting structure didn't settle, or rearranged the whole cell, and is left out. Much of the conduction-band bottom lies on La, whose 4f levels r²SCAN+rVV10 misplaces, so the defect's levels are less sure than usual.", "These further numbers aren't settled. Another state at a charge of +1 isn't counted, since the whole cell rearranged. If it is counted, then by r²SCAN+rVV10's own states, at +1, 0 and −1, without the trapped one, (+1/−1) lies 0.59 eV above the valence-band top.", "The remaining notes are on the crystal's structure and ground state.", "The crystal's relaxation moved far from the starting structure."], "on_the_method": {"known_error": "This sort of defect wasn't checked systematically, but donors' levels deeper than 0.1 eV were 0.4 eV from measured ones on average, and anion vacancies' 0.6 eV; formation energies were 0.5 eV off for Schottky and Frenkel pairs, nearly all in halides, and a like calculation of neutral oxygen vacancies was 0.8 eV off."}}, "run_times": {"this_property": ["Our DFT code, r²SCAN single point (14 atoms, 24 k-points): 12 s on 4 vCPUs (AMD EPYC).", "Our DFT code, r²SCAN single point (14 atoms, 120 k-points): 12 s on 16 vCPUs (AMD EPYC).", "Our DFT code, r²SCAN single point with band energies, 2 runs (14 atoms, 24 k-points): 17 s (bands at 74 k-points) and 19 s (bands at 85 k-points) on 16 vCPUs (AMD EPYC).", "Our DFT code, r²SCAN single point with band energies (14 atoms, 60 k-points, bands at 4 k-points): 20 s on 4 vCPUs (AMD EPYC).", "Our DFT code, HSE06 single point with band energies (14 atoms, 24 k-points, bands at 4 k-points): 2.7 min on 16 vCPUs (AMD EPYC).", "Our DFT code, r²SCAN DFPT Γ-point phonons, permittivity and Born charges with their ground state (14 atoms, 48 k-points, further k-points of its own for the field's response): 83 s on 16 vCPUs (AMD EPYC).", "pydefect, finite-size charge corrections, 21 runs: 2 to 7 s each on 4 vCPUs, summing to 60 s.", "Its runs, timed or not, include those on the perfect crystal, and any on an element, but not those behind its hull of competing phases."]}}